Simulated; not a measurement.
{"what": "Modifying a surface, as before an etch: added F, on bare InP(110)", "coverage": "8 F atoms in the cell, which is 5.4 per nm², or 4/3 for each (1×1) cell of the unreconstructed face", "series": "The coverage changes, through 2, 4, 6, 8, 12, 16, 18, 24 and 30 in the cell.", "method": "Plane-wave PAW DFT in our DFT code, with a smooth cutoff centred on 570 eV, a Γ-centred 3×3 mesh, a dipole correction, and Gaussian smearing of 0.02 eV, extrapolated to zero. Slabs and gases were relaxed in r²SCAN+rVV10. RPBE, rev-vdW-DF2 and HSE06 are single points on the r²SCAN+rVV10 structures and lattice, and of those only rev-vdW-DF2 has dispersion. The cell keeps the untreated lattice, so a modified layer can be strained. Energies have no zero-point, thermal or spin–orbit terms, and none is a barrier. Each slab's energy had a search for lower electronic states, spin-polarised ones included (a lighter one in HSE06). Each gas is the lowest of a few shapes, in each functional's own lowest spin, which needn't be the measured ground state.", "starting_surface": "In₃₀P₃₀, over 147.0 Å². The slab was cut from the bulk crystal, with 5 atomic layers and a bare, relaxed back. The lowest 2 are held.", "search": "Basin hopping with short anneals, on the learned potentials PET-MAD-XS and PET-MAD-S (1.6), which have no spin, tried 7,141 structures, with the added atoms on the surface, in its bonds and beneath it. From the lowest, 200 more were tried on another learned potential. The lowest structures on like materials and with other added elements were also tried here, first on a learned potential. The surface's own atoms could move, but none was added or lost. A structure didn't count if a molecule had come off, if two like added atoms had bonded, if one lay among the held atoms, or if it stood over 6 Å above the starting top. DFT calculated 20 of them and relaxed 13, with PET-MAD-S choosing the optimiser's steps. The lowest in this cell needn't be the real surface's form, nor one that it can reach.", "known_errors": "This kind's check against measurements passed for structures, and missed for energies and levels. In r²SCAN+rVV10, 25 bond lengths of adatoms on metals, Si and Ge were off by a mean 1.3% (0.03 Å), and the commonest site was right in all 30 layers, though for I on Ni(100) the lowest structure was a rebuilt one, and not the measured overlayer. It overbound H, O, Cl and I on metals by a mean 12% of the bond to the free atom (0.41 eV in 14 cases, against a mark of 8%), and by 28% in the four with a halogen. On those 14, rev-vdW-DF2 erred by 12% and RPBE by 5%. They take the lowest calculated coverage, which can be below the measured one. In r²SCAN+rVV10, eight changes of a work function, ionisation energy or electron affinity were off by a mean 38% (0.51 eV, against a mark of 25%), and 11 of 12 measured signs were right. The largest error was 87% (2.6 eV), for O on diamond, where the search found a rebuilt layer that the real surface needn't have. No binding energy was checked on a semiconductor. Against nine measured enthalpies of reactions among main-group gases, the bare electronic energies were off by a mean 2% (0.16 eV) in r²SCAN+rVV10, 8% in RPBE, 5% in rev-vdW-DF2 and 2% in HSE06. Against four of tungsten's fluorides, which also lack spin–orbit coupling, r²SCAN+rVV10 overbound by a mean 7% (0.9 eV). Removal energies haven't been checked against measurements, and aren't etch rates. They can jump by several eV between coverages, with how well the hole heals. Of about 1,600 whose remaining atoms another calculation also reached, a fifth were over 10% lower with the rest in its lowest known form. RPBE's removal energies can be far below the others'. In one test each on Si, TiN and HfO₂, relaxing the slabs in RPBE at its own volume raised them by 1, 5 and 19% (up to 0.65 eV), which closed under a fifth of that difference. A second search, twice as hard and from another seed, ended over 0.05 eV a cell above or below the first in 3 of 78 plain overlayers, and in 33 of 76 rebuilt layers. Those 33 differed by a median 3% of the mean reaction energy (0.04 eV), and four by over 10%. On the same structures and one k-point, VASP differed from our DFT code by a mean 0.7% in both 173 reaction energies (0.01 eV) and 100 removal energies (0.03 eV). Lower structures can still have been missed. A rebuilt layer's shift of levels depends on the structure that its search ended in, which all the methods share. In 76 such layers a second search moved it by a mean 22% (0.24 eV) in r²SCAN+rVV10, and by up to 2 eV, with a change of sign. It moved 78 plain overlayers' shifts by a mean 4%, and seven of those by 0.05 to 0.5 eV.", "lowest_structure_in_r²SCAN+rVV10": "Back bonds broken in the cell: 3. Added atoms that lie beneath a neighbour: 4. Atoms other than H, N, O, S and halogens that lie over 1.2 Å from the starting places that they best match: 1 P (up to 2.7 Å; 1 lifted by over 1.5 Å, and at most 1.9).", "reaction_energies_eV (negative is downhill)": [{"reaction": "1/2 F₂(g) → F(surface)", "mean_from_the_starting_surface": {"r²SCAN+rVV10": -3.55, "RPBE": -3.01, "rev-vdW-DF2": -3.29, "HSE06": -3.37}, "methods_on_its_sign": "they agree", "mean_from_6_to_8_in_the_cell": {"r²SCAN+rVV10": -3.69, "RPBE": -2.95, "rev-vdW-DF2": -3.32, "HSE06": -3.47}}, {"reaction": "F(g) → F(surface)", "mean_from_the_starting_surface": {"r²SCAN+rVV10": -4.41, "RPBE": -3.99, "rev-vdW-DF2": -4.46, "HSE06": -4.14}, "methods_on_its_sign": "they agree"}, {"reaction": "HF(g) → F(surface) + 1/2 H₂(g)", "mean_from_the_starting_surface": {"r²SCAN+rVV10": -0.74, "RPBE": -0.31, "rev-vdW-DF2": -0.58, "HSE06": -0.46}, "methods_on_its_sign": "they agree"}], "taking_off_an_atom": {"about": "The energy to take one atom of the surface into the gas, alone or with ligands from within 5 Å. PET-MAD-S ranked up to 12 unlike atoms that have enough within that reach, mostly with only their own and the nearest others, and DFT relaxed what the easiest of those left behind. That had no further search, so each value is an upper bound on its reaction's energy in this cell. A lone atom was taken from a modified site. Bonds and moves are net changes, since a like atom can drop into the hole. Only these products were tried.", "from_this_surface": [{"leaves_as": "In(g)", "its_unpaired_electrons_in_r²SCAN+rVV10": 1, "energy_eV": {"r²SCAN+rVV10": 5.56, "RPBE": 4.13, "rev-vdW-DF2": 4.67, "HSE06": 5.44}, "methods_on_the_sign": "they agree", "bonds_cut": {"In–P": 2, "In–F": 2}, "net_bonds_gained_by_the_rest": {"P–P": 1}, "atoms_tried": 2, "largest_move_of_the_rest_Å": 1.71, "doubts": ["Some of these results are doubtful; see the notes after them."], "notes_on_the_results": {"doubts": ["It has little or no gap in r²SCAN+rVV10, and the mesh was chosen for a slab with one."]}}, {"leaves_as": "PF₃(g)", "its_unpaired_electrons_in_r²SCAN+rVV10": 0, "energy_eV": {"r²SCAN+rVV10": 3.26, "RPBE": 2.18, "rev-vdW-DF2": 2.69, "HSE06": 3.45}, "methods_on_the_sign": "they agree", "bonds_cut": {"P–F": 3}, "net_bonds_gained_by_the_rest": {"In–F": 3}, "its_ligands": "It had 3 of its 3 ligands already.", "atoms_tried": 4, "largest_move_of_the_rest_Å": 1.68, "doubts": ["Some of these results are doubtful; see the notes after them."], "notes_on_the_results": {"doubts": ["It has little or no gap in r²SCAN+rVV10, and the mesh was chosen for a slab with one."]}}], "from_the_starting_surface": [{"leaves_as": "In(g)", "its_unpaired_electrons_in_r²SCAN+rVV10": 1, "energy_eV": {"r²SCAN+rVV10": 5.54, "RPBE": 4.17, "rev-vdW-DF2": 4.62, "HSE06": 5.3}, "methods_on_the_sign": "they agree", "bonds_cut": {"In–P": 3}, "net_bonds_gained_by_the_rest": {"P–P": 2, "In–P": -2}, "atoms_tried": 2, "largest_move_of_the_rest_Å": 1.55, "with_the_rest_in_its_lowest_known_form": {"about": "Another calculation reached a lower structure of the remaining atoms, by taking InO off the surface with added O (1 in the cell). Getting there from this one may take several hops, which weren't calculated.", "energy_eV": {"r²SCAN+rVV10": 5.02, "RPBE": 3.9, "rev-vdW-DF2": 4.41, "HSE06": 4.75}}}], "gave_no_value": ["InF₃"]}, "the_modified_layer": {"about": "All in r²SCAN+rVV10, as means over each group. For the surface's own atoms, two numbers are the values before and after the modification. Bonds are judged by distance. A back bond joins two of the starting surface's atoms, other than H and terminal groups, and counts as broken once it's 25% longer or another atom has gone into it. ICOHP (more negative for a stronger covalent bond, and not a bond energy) and the bond order ICOBI come from our DFT code's own, still provisional projection, and compare only between bonds of the same elements. Bader's charges are left out where their basins are in doubt. Löwdin's depend on the projection, and show only trends.", "added_atoms": [{"atoms": "3 F, bonded to 1 P", "height_over_those_Å": 0.79, "Bader_charge_e": -0.82, "Löwdin_charge_e": -0.44, "F–P": {"length_Å": 1.571, "ICOHP_eV": -9.46, "ICOBI": 0.64}}, {"atoms": "3 F, bonded to 1 In and 1 P, with at least one of those over 0.6 Å above it", "height_over_those_Å": 0.24, "Bader_charge_e": -0.82, "Löwdin_charge_e": -0.43, "F–In": {"length_Å": 2.355, "range_Å": [2.29, 2.43], "ICOHP_eV": -2.02, "ICOBI": 0.2}, "F–P": {"length_Å": 1.678, "ICOHP_eV": -7.18, "ICOBI": 0.51}}, {"atoms": "1 F, bonded to 2 In, with at least one of those over 0.6 Å above it", "height_over_those_Å": -0.27, "Bader_charge_e": -0.82, "Löwdin_charge_e": -0.52, "F–In": {"length_Å": 2.16, "range_Å": [2.11, 2.21], "ICOHP_eV": -2.95, "ICOBI": 0.29}}, {"atoms": "1 F, bonded to 2 In", "height_over_those_Å": 0.49, "Bader_charge_e": -0.79, "Löwdin_charge_e": -0.51, "F–In": {"length_Å": 2.118, "range_Å": [2.09, 2.15], "ICOHP_eV": -3.47, "ICOBI": 0.35}}], "lowest_and_highest_added_atom_over_the_starting_top_Å": [-1.78, 3.02], "mean_distance_to_the_nearest_like_added_atom_Å": {"F": 2.37}, "the_surface's_atoms": [{"atoms": "2 In, bonded to 2 F of the added atoms", "rise_Å": -0.12, "Bader_charge_e": [0.9, 1.3], "change_of_Löwdin_charge_e": 0.37, "back_bonds_an_atom": {"before": 3.5, "kept": 2.5, "broken": 1.0}, "kept_back_bonds": {"to": "P", "length_Å": [2.544, 2.515], "ICOHP_eV": [-4.53, -4.79], "ICOBI": [0.803, 0.817]}}, {"atoms": "1 In, bonded to 3 F of the added atoms", "rise_Å": 0.1, "Bader_charge_e": [0.87, 1.31], "change_of_Löwdin_charge_e": 0.36, "back_bonds_an_atom": {"before": 3.0, "kept": 2.0, "broken": 1.0}, "kept_back_bonds": {"to": "P", "length_Å": [2.514, 2.475], "ICOHP_eV": [-4.81, -5.18], "ICOBI": [0.883, 0.912]}}, {"atoms": "1 lifted P, bonded to 6 F of the added atoms", "rise_Å": 1.89, "Bader_charge_e": [-0.82, 4.02], "change_of_Löwdin_charge_e": 2.78, "back_bonds_an_atom": {"before": 3.0, "kept": 0.0, "broken": 3.0}}], "broken_back_bonds_in_the_cell": 3}, "levels_eV": {"about": "The edges are the highest filled and lowest empty levels on the mesh, from the vacuum over the top face. The whole slab's are often states of its untreated back, so the upper half's take only levels with a third or more of their weight above about the starting slab's middle, and can jump by 1 eV or more as a level crosses that share. They are a thin slab's, which may be surface states, and aren't the bulk's ionisation energy or electron affinity.", "edges": {"r²SCAN+rVV10": {"before": {"whole_slab": [-5.41, -4.01], "upper_half": [-5.41, -4.01]}, "after": {"whole_slab": [-5.92, -4.44], "upper_half": [-5.92, -4.44]}}, "HSE06": {"before": {"whole_slab": [-5.6, -3.83], "upper_half": [-5.6, -3.83]}, "after": {"whole_slab": [-6.13, -4.27], "upper_half": [-6.13, -4.27]}}}, "rise_of_the_vacuum_level_over_the_held_atoms'_potential": {"r²SCAN+rVV10": 0.47, "RPBE": 0.48, "rev-vdW-DF2": 0.49, "HSE06": 0.49}}, "other_structures": {"others_that_r²SCAN+rVV10_relaxed_to_within_0.01_to_0.2_eV_a_cell": 1, "some_with_other_sites_or_bonds (which needn't be the next lowest)": [{"r²SCAN+rVV10_energy_above_this_one_eV_a_cell": 0.08, "added_atoms": "4 F bonded to 1 P; 1 F bonded to 1 In and 1 P; 1 F bonded to 1 In and 1 P, with at least one of those over 0.6 Å above it; 1 F bonded to 2 In; 1 F bonded to 2 In, with at least one of those over 0.6 Å above it. Broken bonds of the surface's own: 3."}, {"r²SCAN+rVV10_energy_above_this_one_eV_a_cell": 3.21, "added_atoms": "4 F bonded to 1 P; 2 F bonded to 1 In; 2 F bonded to 2 In. Broken bonds of the surface's own: 0."}]}, "structure": {"about": "Relaxed in r²SCAN+rVV10, in Cartesian Å, and without its 24 deepest atoms.", "cell": [[12.486, 0.0, 0.0], [0.0, 11.772, 0.0], [0.0, 0.0, 28.0]], "added": ["F 4.97 0.30 13.80", "F 6.49 10.37 13.50", "F 7.12 0.78 13.09", "F 4.75 10.62 12.02", "F 5.36 0.98 11.64", "F 6.90 11.07 11.35", "F 7.17 1.67 9.70", "F 4.63 1.55 9.00"], "others": ["P 5.94 11.58 12.67", "P 1.93 1.67 10.92", "P 10.39 1.70 10.88", "P 6.26 7.55 10.85", "P 2.04 7.56 10.80", "P 10.39 7.55 10.78", "In 3.69 0.11 10.23", "In 12.41 0.40 10.19", "In 4.15 6.36 10.18", "In 8.31 6.30 10.14", "In 12.47 6.29 10.14", "In 8.60 0.21 10.12", "In 2.13 2.88 8.63", "In 6.23 8.76 8.60", "In 10.38 2.94 8.59", "In 2.03 8.76 8.53", "In 10.41 8.77 8.53", "P 4.14 4.48 8.51", "P 0.01 4.37 8.51", "P 12.47 10.30 8.49", "P 8.30 4.41 8.48", "P 4.13 10.20 8.45", "P 8.32 10.24 8.39", "In 6.18 2.96 8.31", "In 4.15 0.01 6.43", "P 2.09 1.52 6.42", "P 10.42 1.53 6.42", "In 12.47 5.84 6.41", "P 6.23 7.40 6.40", "In 0.01 0.02 6.40", "In 8.32 5.90 6.40", "In 4.14 5.91 6.40", "P 10.41 7.37 6.37", "P 2.04 7.37 6.37", "In 8.37 0.02 6.37", "P 6.26 1.45 6.29"]}, "run_times": ["r²SCAN+rVV10 relaxation of the starting surface in our DFT code, with other functionals' single points (60 atoms): 1,436 s on 16 vCPUs (AMD EPYC 9755).", "r²SCAN+rVV10 relaxations of a gas in our DFT code, with other functionals' single points, 6 runs (1 to 4 atoms): 29 to 1,851 s each on 8 vCPUs (AMD EPYC, Intel Xeon).", "relaxations with the treatment undone, on the learned potential PET-MAD-S (1.6): 33 s on 16 vCPUs (Intel Xeon 6975P-C).", "r²SCAN+rVV10 relaxations of the surfaces that products leave behind, in our DFT code, with other functionals' single points, 2 runs (59 to 64 atoms): 1,187 to 3,367 s each on 16 vCPUs (AMD EPYC, AMD EPYC 9755).", "HSE06 single points in our DFT code, from r²SCAN+rVV10's states (59 atoms): 3,872 s on 32 vCPUs (AMD EPYC 9755).", "basin hopping on the learned potentials PET-MAD-XS and PET-MAD-S (1.6), 2 runs (68 atoms): 781 to 891 s each on 16 vCPUs (Intel Xeon).", "random changes to structures, with no calculation: 3 s on 4 vCPUs (AMD EPYC).", "relaxations with a learned potential, and not DFT, 7 runs (68 atoms): 1 to 12 s each on one shared H100.", "r²SCAN+rVV10 relaxations of a coverage's candidates in our DFT code, with other functionals' single points (68 atoms): 5,922 s on 16 vCPUs (Intel Xeon).", "r²SCAN+rVV10 relaxations of the surfaces that products leave behind, in our DFT code, with other functionals' single points (67 atoms): 6,835 s on 32 vCPUs (Intel Xeon).", "HSE06 single points in our DFT code, from r²SCAN+rVV10's states (64 atoms): 141 s on one H100."]}